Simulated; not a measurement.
{"formula": "SrAlSiN3", "space_group": "P2_1", "property": "Seebeck coefficient against doping and temperature", "of": {"carriers": "electrons"}, "method": {"name": "Boltzmann equation at a constant relaxation time, on r²SCAN's bands with spin–orbit coupling", "program": "The DFT code and BoltzTraP2 26.3.1", "known_error": "In our only tests with gaps over 1 eV in r²SCAN, on three oxides and TiCoSb, whose gaps reach 2.2 eV, it fell short of all 14 measured coefficients, typically by a third."}, "notes": ["BoltzTraP2 interpolated the bands from 430 k-points that symmetry leaves distinct, and misses further points near the edges by about 1 meV.", "Each mass is that of one parabolic band with as many electrons and the same conductivity or Seebeck coefficient.", "The values without an axis are for grains of all orientations side by side. In so low a symmetry the axes are the conductivity's principal ones, which are found anew at each doping and temperature.", "While one sign of carrier conducts, the coefficient depends on how the relaxation time changes with energy, and not on its length. The second set of values has scattering in proportion to the density of states, which in doped crystals missed measurements by more, nearly always falling short, and sometimes had the wrong sign.", "Doping only moves the Fermi level in the static crystal's bands, which is crude at 10²¹ per cm³. Phonon drag and polarons are left out, and whether the crystal can be so doped or so heated isn't calculated.", "The remaining notes are on the crystal's structure and ground state.", "The gap in r²SCAN is typically 20 to 30% too narrow, by our tests."], "caution": "Some of these results are doubtful; see the notes after them.", "values": {"net_doping_per_cm3": [1e+18, 1e+19, 1e+20, 1e+21], "seebeck_coefficient_microvolt_per_K": {"300 K": [-569, -375, -209, -91], "600 K": [-709, -511, -318, -146], "900 K": [-768, -570, -374, -187]}, "seebeck_coefficient_with_scattering_by_density_of_states_microvolt_per_K": {"300 K": [-449, -255, -87, -51], "600 K": [-589, -392, -205, -83], "900 K": [-672, -474, -281, -122]}, "seebeck_coefficient_by_axis_microvolt_per_K": {"best conducting": {"300 K": [-549, -354, -186, -81], "600 K": [-684, -487, -295, -161], "900 K": [-787, -589, -392, -206]}, "second": {"300 K": [-579, -385, -218, -99], "600 K": [-722, -525, -332, -132], "900 K": [-747, -549, -353, -175]}, "third": {"300 K": [-595, -401, -237, -95], "600 K": [-725, -527, -333, -144], "900 K": [-771, -573, -375, -177]}}, "conductivity_over_relaxation_time_1e18_per_ohm_m_s": {"300 K": [0.033, 0.32, 3.0, 22], "600 K": [0.024, 0.24, 2.3, 20], "900 K": [0.02, 0.2, 2.0, 18]}, "conductivity_over_relaxation_time_by_axis_1e18_per_ohm_m_s": {"best conducting": {"300 K": [0.045, 0.45, 3.9, 22], "600 K": [0.027, 0.27, 2.6, 21], "900 K": [0.021, 0.21, 2.1, 20]}, "second": {"300 K": [0.029, 0.29, 2.8, 22], "600 K": [0.023, 0.23, 2.3, 20], "900 K": [0.02, 0.2, 2.0, 17]}, "third": {"300 K": [0.023, 0.23, 2.3, 22], "600 K": [0.021, 0.21, 2.1, 19], "900 K": [0.018, 0.18, 1.8, 17]}}, "fermi_level_above_the_conduction_band_bottom_eV": {"300 K": [-0.09, -0.03, 0.04, 0.14], "600 K": [-0.27, -0.15, -0.03, 0.12], "900 K": [-0.48, -0.3, -0.12, 0.08]}, "conductivity_mass_in_electron_masses": {"300 K": [0.86, 0.87, 0.95, 1.3], "600 K": [1.2, 1.2, 1.2, 1.4], "900 K": [1.4, 1.4, 1.4, 1.6]}, "seebeck_mass_in_electron_masses": {"300 K": [1.8, 1.8, 2.2, 3.2], "600 K": [2.7, 2.7, 2.7, 2.9], "900 K": [2.8, 2.8, 2.8, 2.9]}, "highest_power_factor_over_relaxation_time_1e10_W_per_m_K2_s": {"300 K": 20, "600 K": 42, "900 K": 63}, "doping_at_that_power_factor_per_cm3": {"300 K": 6e+20, "600 K": 8e+20, "900 K": 1e+21}, "seebeck_coefficient_at_that_power_factor_microvolt_per_K": {"300 K": -120, "600 K": -159, "900 K": -187}, "gap_of_these_bands_eV": 3.87}, "structure": {"cell": {"a": 5.692, "b": 5.16, "c": 5.725, "beta": 119.35}, "sites": [["Sr", "2a", 0.1835, 0, 0.1891], ["Al", "2a", 0.4737, 0.982, 0.8266], ["Si", "2a", 0.1708, 0.4875, 0.5277], ["N", "2a", 0.1386, 0.1572, 0.6033], ["N", "2a", 0.2831, 0.5005, 0.2996], ["N", "2a", 0.3825, 0.6331, 0.8354]], "relaxed_in": "r²SCAN", "starting_structure": "a calculated one from the Materials Project"}, "ground_state": {"method": "r²SCAN", "program": "dft", "energy_above_hull_meV_per_atom": 6, "magnetic_order": "none"}, "notes_on_the_results": {"notes": ["The bands have a gap of 3.87 eV, against a gap of 3.88 eV without spin–orbit coupling.", "Within 0.3 eV of their bottom, the conduction bands have minima at a point near k = (0.32, 0, 0.32) (2 valleys), at a point near k = (0, 0.17, 0) (2 valleys, 0.08 eV higher), at a point near k = (0.28, 0, −0.28) (2 valleys, 0.09 eV higher) and at a point near k = (0.21, 0, −0.24) (2 valleys, in one spin–orbit branch, 0.29 eV higher). Here k is in the reciprocal axes of the conventional cell. Valleys with a barrier of under 15 meV between them count as one. Where the coupling parts the spins, a valley that is named for a point may lie beside it.", "The highest power factor is sought among the dopings of 10¹⁷ to 10²¹ per cm³ that give the coefficient the carriers' own sign, and leave the Fermi level within 0.5 eV of the gap. At 900 K it is still rising at one of those limits."]}, "run_times": {"this_property": ["r²SCAN+SOC single point with band energies, 3 runs (12 atoms, 64 k-points): from 20 s (bands at 86 k-points) to 42 s (bands at 290 k-points) on 16 vCPUs (AMD EPYC), summing to 87 s.", "BoltzTraP2, band interpolation and Boltzmann transport (12 atoms, 18 bands, 430 irreducible k-points): 9 s on 4 vCPUs (Intel Xeon).", "BoltzTraP2, band interpolation and search for valleys (12 atoms, 18 bands, 430 irreducible k-points): 4 s on 4 vCPUs (Intel Xeon).", "Together these used 24 vCPU-minutes."]}}